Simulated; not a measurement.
{"formula": "CsRb2MnO4", "space_group": "I-42m", "property": "refractive index and optical absorption", "method": {"name": "r²SCAN+U by independent particles, moved to HSE06's gap, without excitons, local fields, phonons or spin–orbit coupling", "program": "dft", "known_error": "We have no test on magnets, and in our tests on 54 other crystals with direct gaps over 1.2 eV, it missed the refractive index measured below the gap by 3% on average."}, "notes": ["In a magnet one shift for all transitions is crude, and those within an ion's own shell, which colour many such crystals, are missing.", "The onsets share the error of HSE06's gap. In our tests on 44 magnetic insulators of 3d metals, HSE06 missed the measured gap, mostly an edge of absorption, by 0.7 eV on average, and was usually too wide.", "The remaining notes are on the crystal's structure and ground state.", "In our tests on oxides, the gap in r²SCAN with a U missed measured ones by 0.5 eV on average, and was about as often too wide as too narrow.", "r²SCAN+U can choose the wrong magnetic order, or give one to a crystal that really has none."], "caution": "Some of these results are doubtful; see the notes after them.", "structure": {"cell": {"a": 6.716, "c": 7.634}, "sites": [["Cs", "2a", 0, 0, 0], ["Rb", "4d", 0, 0.5, 0.25], ["Mn", "2b", 0, 0, 0.5], ["O", "8i", 0.1474, 0.1474, 0.3738]], "relaxed_in": "r²SCAN+U (U = 1.7 eV on Mn)", "starting_structure": "a calculated one, made by putting other elements into a structure from the Materials Project or the Crystallography Open Database and relaxing it with the learned potential PET-OMat"}, "values": {"refractive_index_at_long_wavelengths": 1.74, "electronic_permittivity": 3.04, "refractive_index_at_589_nm": 1.78, "refractive_index_at_589_nm_by_polarisation": {"across c": 1.79, "along c": 1.77}, "birefringence_at_long_wavelengths": 0.011, "birefringence_at_589_nm": 0.014, "abbe_number": 25, "onset_of_direct_absorption_at_1_per_μm_eV": 3.86, "onset_above_band_gap_eV": 0.06, "onset_of_direct_absorption_at_10_per_μm_eV": 3.93, "direct_absorption_at_589_nm_per_μm": 0, "efficiency_of_an_ideal_solar_cell_0.5_μm_thick_by_direct_absorption_percent": 0.1}, "ground_state": {"method": "r²SCAN+U", "program": "dft", "energy_above_hull_meV_per_atom": 52, "magnetic_order": "antiferromagnetic", "kind_of_order_is_decided_in_this_method": false}, "notes_on_the_results": {"notes": ["Every transition is moved up by 1.42 eV, which makes the least direct gap 3.86 eV, as in HSE06. The band gap in HSE06 is 3.80 eV, and without phonons nothing is absorbed between the two.", "The transition across r²SCAN+U's least direct gap is weak: its Kane energy 2|p|²/m is 0.11 eV, as a mean over polarisations (0.17 across c and 0.00 along c). The first transition at that point whose mean Kane energy is 1 eV or more lies 2.67 eV higher. But absorption is strong just above that gap, so the transition across the least direct gap doesn't describe the edge.", "Some polarisation reaches 1 per μm at 3.86 eV, and at 3.96 eV all of them do, a spread of 0.10 eV. By axis, it is first reached at 3.86 eV across c and 3.96 eV along c.", "Up to 11 eV, the mean ε₂, smoothed by 0.1 eV, has 8 peaks, of which the lowest in energy and the most prominent are 1.5 at 4.0 eV, 3.2 at 6.7 eV, 5.7 at 7.4 eV and 5.3 at 8.4 eV.", "The order of its spins splits polarisations that the given structure makes alike, so the spread of the onsets is unsure, and the birefringence may owe something to that order.", "The remaining notes are on the crystal's structure and ground state.", "The magnetic order is undecided, since the lowest states are too close to rank with confidence.", "The gap depends on the order: in r²SCAN+U and on the same k-points, another state, with a net moment of 2.0 μB per formula unit, has a gap that is 0.13 eV narrower."]}, "run_times": {"this_property": ["HSE06 single point (16 atoms, 32 k-points, spin-polarised): 40 s on 16 vCPUs (Intel Xeon).", "r²SCAN+U single point with independent-particle optics (16 atoms, 108 k-points, 142 bands, k·p interpolation between the k-points, spin-polarised): 57 s on 16 vCPUs (AMD EPYC).", "r²SCAN+U single point with independent-particle optics (16 atoms, 108 k-points, 1 k-point for the optics, 37 empty bands, spin-polarised): 59 s on 16 vCPUs (Intel Xeon).", "Together these used 42 vCPU-minutes."]}}